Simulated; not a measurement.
{"formula": "CrTe2", "space_group": "P-3m1", "property": "relaxed structure and formation energy", "method": {"name": "r²SCAN+rVV10", "program": "dft", "known_error": "On layered crystals in our tests, it missed measured formation enthalpies by 0.08 eV per atom and volumes by 1.9% on average. Its competing phases and elements may have used any of our builds. Put on one zero, their energies agreed within 0.13 meV per atom in nine of ten, but about one magnetic run in fifty ended in another state."}, "notes": ["A learned potential took the relaxation's first steps, and DFT finished it. No distortion of lower symmetry was looked for, except any that an order of spins or orbitals brings, so the crystal may be unstable against one.", "The values with spin–orbit coupling rest on a further run, with no atom moved and the spins started along c. All the others leave it out.", "The hull is built from a list of measured and predicted phases of these elements, in the same method. Most of those were relaxed by a learned potential and then loosely by DFT, which in a few left the potential's cell as it was.", "In our tests the cohesive energies of 22 transition metals missed by 0.4 eV per atom on average, and a compound carries its elements' errors in proportion.", "The states at the Fermi level are averaged over about 0.1 eV.", "The formation energy is relative to antiferromagnetic bcc Cr and trigonal Te.", "The relaxed crystal is itself among the listed phases, one from the Materials Project.", "r²SCAN+rVV10 can give a metal moments that are too large, or that the real one lacks, and can choose the wrong order.", "r²SCAN's large moments on Cr made several metals' volumes over 5% too large in our tests."], "caution": "Some of these results are doubtful; see the notes after them.", "structure": {"cell": {"a": 3.837, "c": 6.116}, "sites": [["Cr", "1a", 0, 0, 0], ["Te", "2d", "1/3", "2/3", 0.2517]], "relaxed_in": "r²SCAN+rVV10", "before_relaxation": {"source": "a calculated one from the Materials Project", "space_group": "P-3m1", "cell": {"a": 3.863, "c": 6.2}, "sites": [["Cr", "1a", 0, 0, 0], ["Te", "2d", "1/3", "2/3", 0.2479]]}}, "values": {"formation_energy_eV_per_atom": -0.365, "energy_above_hull_meV_per_atom": 18, "cohesive_energy_eV_per_atom": 3.28, "band_gap_eV": 0.0, "states_at_fermi_level_per_eV_per_atom": 0.43, "unenhanced_sommerfeld_coefficient_mJ_per_K2_per_mol_of_atoms": 1.01, "density_g_per_cm3": 6.54, "volume_Å3_per_atom": 25.99, "magnetic_order": "ferromagnetic", "kind_of_order_is_decided_in_this_method": false, "net_moment_μB_per_formula_unit": 2.56, "formation_energy_with_spin_orbit_eV_per_atom": -0.367, "band_gap_with_spin_orbit_eV": 0.0, "states_at_fermi_level_with_spin_orbit_per_eV_per_atom": 0.44, "dimensions_of_bonding": 2, "is_polar": false, "nearest_neighbours_Å": {"Cr–Te": 2.7}, "neighbours": {"Cr": "6 Te at 2.70 Å [CrTe₆ octahedron]", "Te": "3 Cr at 2.70 Å"}, "shortest_distances_of_other_pairs_Å": {"Cr–Cr": 3.84}, "lowest_mixture_of_other_formulas": [{"formula": "Cr5Te8", "space_group": "C2/m", "share_of_atoms": 0.867, "formation_energy_eV_per_atom": -0.442, "structure_is_from": "the Materials Project"}, {"formula": "Te", "share_of_atoms": 0.133}], "energy_above_that_mixture_meV_per_atom": 18}, "measured": ["Measured: saturation moment per atom 0.5667 μB."], "notes_on_the_results": {"notes": ["Through its 6 Te, Cr shares edges with 6 Cr.", "The strongest bonds, judged by their lengths, form layers, and the shortest contact between those is Te–Te at 3.76 Å.", "Another structure of this formula, one built by analogy with a form of WTe₂, in space group Cmc2_1, lies 11 meV per atom above the crystal.", "The magnetic order is undecided, since the lowest states are too close to rank with confidence."]}, "run_times": {"relaxation_and_ground_state": ["r²SCAN+rVV10 single point, 12 runs: from 5 s (3 atoms, 700 k-points, light settings) to 39 s (12 atoms, 288 k-points, spin-polarised, light settings) on 4 vCPUs, summing to 3.0 min.", "r²SCAN+rVV10 single point (12 atoms, 252 k-points, spin-polarised, light settings): 3 s on one H100 GPU.", "r²SCAN+rVV10 relaxation, 5 runs (spin-polarised): from 15 s (6 atoms, 300 k-points, 6 steps) to 66 s (6 atoms, 240 k-points, 8 steps) on 4 vCPUs, summing to 3.2 min.", "r²SCAN+rVV10 relaxation, 2 runs (spin-polarised): 4 s (3 atoms, 3,179 k-points, 5 steps) and 4 s (6 atoms, 1,734 k-points, 6 steps) on one H100 GPU.", "r²SCAN+rVV10 single point with band energies (3 atoms, 3,468 k-points, bands at 349 k-points, spin-polarised): 26 s on 4 vCPUs (Intel Xeon 6975P-C).", "r²SCAN+rVV10 single point with density of states (3 atoms, 2,250 k-points, spin-polarised): 44 s on 4 vCPUs (Intel Xeon Platinum 8488C).", "r²SCAN+rVV10+SOC single point with density of states (3 atoms, 2,250 k-points): 81 s on 16 vCPUs (Intel Xeon).", "Together these used 51 vCPU-minutes and 11 s of an H100."]}}